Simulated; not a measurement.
{"formula": "CaMg2VF8", "space_group": "Cmmm", "property": "lattice thermal conductivity", "of": {"temperature_K": 600}, "method": {"name": "the phonons' Boltzmann equation with three-phonon, four-phonon and isotope scattering but none by spins, and wave-like tunnelling between branches, on forces from r²SCAN+U", "program": "The DFT code, phono3py 4.13 and FourPhonon 1.3, with our own scripts for the force constants", "known_error": "In our test of r²SCAN near 300 K on 7 crystals with such strongly damped phonons, it was typically a factor of 1.4 from the measured value, and mostly too low. None of those was a metal or a magnet, or held hydrogen."}, "notes": ["Ca and Mg are ordered here on sites with like surroundings, over which a real sample may mix them at random. The conductivity is the ordered model's. Scattering by disorder is left out, so the disordered alloy's may be several times lower, above all where it mixes unlike masses.", "The conductivity is a mean over directions, for the perfect lattice as it is at 0 K, whether or not that survives to this temperature.", "The force constants were fitted to the forces in 118 randomly displaced supercells, with Born charges found by perturbation theory with PBEsol+U, on the crystal as relaxed in that, with a U of 2.4 eV on V.", "The forces are those of the ferromagnetic state that was calculated, at 0 K. Heat that the spins carry is left out, and so is their scattering of phonons. That scattering would lower the lattice's part, above all where the spins are disordered. In our test at 300 K, MnF₂, MnO and MnTe, and NiO and Fe₂O₃ with a U, came out at 0.7 to 1.4 times their measured conductivities, but Cr₂O₃ at 3.4 times.", "The strongest bonds set the cubic forces' share, which says little of a loosely held atom.", "The carriers' medians are weighted by the heat that each mode carries, and that of the free path needn't be the product of the other two. These medians follow whichever modes still carry the heat, so more scattering can raise them.", "Branches are counted from the lowest at each wavevector.", "The phonons' mesh has 686 wavevectors, and a listed mode's share of the heat is that of all its equivalent wavevectors together. The modes nearest Γ also stand for the longer waves that the mesh misses, so their shares, and those of the lowest frequencies, depend on the mesh. The four-phonon rates are sampled at random, so the lifetime and share of a mode that is scattered mostly that way can be far off.", "Tunnelling between branches is in the conductivity, and is left out of the shares of the heat and of the medians.", "An element's sites are numbered in the order in which the structure lists them.", "The heat capacity and the diffusivity too are the vibrations' alone.", "Wavevectors q are in the reciprocal axes of the conventional cell.", "The remaining notes are on the crystal's structure and ground state.", "In our tests on five chlorides and bromides, the gap in r²SCAN with a U was up to 1.5 eV too narrow. We have tested no fluoride, whose gap may be several eV too narrow.", "r²SCAN+U can choose the wrong magnetic order, or give one to a crystal that really has none."], "caution": "Some of these results are doubtful; see the notes after them.", "values": {"conductivity_W_per_m_K": 4.6, "conductivity_by_axis_W_per_m_K": {"a": 4.6, "b": 3.6, "c": 5.6}, "isotopically_pure_conductivity_W_per_m_K": 4.6, "conductivity_in_100_nm_grains_W_per_m_K": 4.1, "conductivity_by_axis_within_one_100_nm_grain_W_per_m_K": {"a": 4.1, "b": 3.3, "c": 5.0}, "frequency_below_which_heat_is_carried_in_100_nm_grains_cm-1": {"50%": 120, "90%": 299}, "percent_of_heat_by_the_lowest_three_branches_in_100_nm_grains": 40, "lattice_thermal_diffusivity_mm2_per_s": 1.4, "isochoric_heat_capacity_MJ_per_m3_K": 3.17, "heat_carriers": {"median_free_path_nm": 4.3, "median_speed_km_per_s": 3.2, "median_lifetime_ps": 1.3, "percent_of_heat_capacity_that_carries_half_the_heat": 3.3}, "frequency_below_which_heat_is_carried_cm-1": {"50%": 111, "90%": 287}, "percent_of_heat_by_frequency_cm-1": {"0 to 50": 16, "50 to 100": 29, "100 to 150": 19, "150 to 200": 15, "200 to 250": 8, "250 to 300": 5, "300 to 350": 4, "350 to 400": 2, "over 400": 4}, "percent_of_heat_by_branch": {"1": 21, "2": 17, "3": 7, "4": 10, "5": 3, "6": 3, "7 to 36": 39}, "modes_that_carry_the_most_heat": [{"branch": 4, "at": "q = (1/7, 1/7, 1/7)", "equivalent_wavevectors": 8, "frequency_cm-1": 82, "speed_km_per_s": 7.0, "lifetime_ps": 3.4, "percent_of_heat": 2.1}, {"branch": 1, "at": "q = (0, 1/7, 1/7)", "equivalent_wavevectors": 4, "frequency_cm-1": 34, "speed_km_per_s": 3.9, "lifetime_ps": 14, "percent_of_heat": 1.5}, {"branch": 2, "at": "q = (1/7, 0, 0)", "equivalent_wavevectors": 2, "frequency_cm-1": 29, "speed_km_per_s": 4.1, "lifetime_ps": 21, "percent_of_heat": 1.4}, {"branch": 2, "at": "q = (0, 0, 1/7)", "equivalent_wavevectors": 2, "frequency_cm-1": 31, "speed_km_per_s": 4.2, "lifetime_ps": 18, "percent_of_heat": 1.4}, {"branch": 1, "at": "q = (1/7, 1/7, 0)", "equivalent_wavevectors": 4, "frequency_cm-1": 34, "speed_km_per_s": 3.8, "lifetime_ps": 13, "percent_of_heat": 1.3}, {"branch": 1, "at": "q = (1/7, 1/7, 1/7)", "equivalent_wavevectors": 8, "frequency_cm-1": 40, "speed_km_per_s": 3.2, "lifetime_ps": 9.3, "percent_of_heat": 1.2}, {"branch": 4, "at": "q = (1/7, 0, 1/7)", "equivalent_wavevectors": 4, "frequency_cm-1": 78, "speed_km_per_s": 7.4, "lifetime_ps": 3.0, "percent_of_heat": 1.2}, {"branch": 2, "at": "q = (1/7, 1/7, 1/7)", "equivalent_wavevectors": 8, "frequency_cm-1": 56, "speed_km_per_s": 5.3, "lifetime_ps": 3.2, "percent_of_heat": 1.1}], "heat_capacity_weighted_anharmonic_linewidth_percent_of_frequency": 5.3, "cubic_forces_at_classical_thermal_displacements_percent_of_harmonic": 28, "four_phonon_percent_of_heat_carrying_phonons_scattering": 23, "tunnelling_percent_of_conductivity": 19}, "structure": {"cell": {"a": 6.82, "b": 6.876, "c": 6.368}, "sites": [["Ca", "2a", 0, 0, 0], ["Mg", "4l", 0, 0.5, 0.2561], ["V", "2d", 0, 0, 0.5], ["F", "4i", 0, 0.322, 0], ["F", "4j", 0, 0.3083, 0.5], ["F", "8o", 0.2123, 0, 0.2656]], "relaxed_in": "r²SCAN+U (U = 1 eV on V)", "starting_structure": "a calculated one from the Alexandria database"}, "ground_state": {"method": "r²SCAN+U", "program": "dft", "energy_above_hull_meV_per_atom": 43, "magnetic_order": "ferromagnetic", "kind_of_order_is_decided_in_this_method": false}, "notes_on_the_results": {"notes": ["The conductivity would be 30% higher without four-phonon scattering, and 1% lower in the relaxation-time approximation.", "Our own correction for the longest sound waves, which phono3py's mesh samples poorly, gives 6% of the conductivity.", "The grains' walls are taken to scatter every phonon. The conductivity in grains includes 0.89 W/(m K) of tunnelling, which was calculated again with the walls' scattering added to the modes' widths. The values by axis within one grain include tunnelling.", "Tunnelling isn't calculated again for the mean values without four-phonon scattering and with one isotope of each element, but is held at 0.88 W/(m K).", "By the fitted force constants, the lowest optical mode at Γ is 55 cm⁻¹, with 100% of its kinetic energy on F (56% on F3 and 27% on F1); and the lowest mode of the waves that double the cell, at q = (0, 0, 1/2), is 74 cm⁻¹, moving the atoms mostly along b, with 57% of its kinetic energy on F (35% on F3 and 19% on F2), 31% on V and 12% on Mg. A mode can be low because its atoms are heavy, so these shares needn't show which atom is held most loosely.", "At 600 K its phonons are strongly damped. Heat then also shifts their frequencies, which is left out, and can change the value by a third or more.", "A separate calculation of its harmonic spectrum, by frozen waves, found no imaginary mode at its own wavevectors.", "The remaining notes are on the crystal's structure and ground state.", "The magnetic order is undecided, since the lowest states are too close to rank with confidence.", "The gap depends on the order: in r²SCAN+U and on the same k-points, another state, with opposed spins and no net moment, has a gap that is 0.12 eV wider."]}, "run_times": {"this_property": ["Drawing of randomly displaced supercells: 2 s on 4 vCPUs (AMD EPYC).", "r²SCAN+U single point, 92 runs (spin-polarised): from 8 s (36 atoms, 12 k-points) to 28 s (60 atoms, 12 k-points) on 16 vCPUs (AMD EPYC), summing to 23 min.", "r²SCAN+U single point, 30 runs (spin-polarised): from 26 s to 33 s (both of those: 36 atoms, 2×2×2 k-mesh) on 4 vCPUs (AMD EPYC), summing to 14 min.", "PBEsol+U single point, 2 runs (12 atoms, spin-polarised): 9 s (72 k-points) and 18 s (256 k-points) on 4 vCPUs (AMD EPYC).", "PBEsol+U relaxation (12 atoms, 72 k-points, spin-polarised, 5 steps): 14 s on 4 vCPUs (AMD EPYC).", "PBEsol+U single point with band energies (12 atoms, 256 k-points, bands at 91 k-points, spin-polarised): 17 s on 16 vCPUs (AMD EPYC).", "PBEsol+U single point with band energies (12 atoms, 256 k-points, bands at 16 k-points, spin-polarised): 21 s on 4 vCPUs (AMD EPYC).", "PBEsol+U DFPT permittivity and Born charges with their ground state (12 atoms, 96 k-points, further k-points of its own for the field's response, spin-polarised): 22 s on 16 vCPUs (AMD EPYC).", "phono3py and FourPhonon, phonon Boltzmann transport with three-phonon scattering and randomly sampled four-phonon processes, after a fit of force constants to given forces (12 atoms, 686 three-phonon q-points): 4.1 min on 16 vCPUs (AMD EPYC).", "Together these used 8.4 vCPU-hours."]}}